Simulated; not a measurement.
{"formula": "Au2SbF8", "space_group": "C2/m", "property": "optical response and colour of a metal", "method": {"name": "r²SCAN+rVV10", "program": "dft", "known_error": "In our tests on 21 metals, its reflectance near 633 nm missed the measured one by 4 percentage points in the median, but by 19 to 28 in copper, TiN and AuAl₂, and in an earlier test by 38 in VN."}, "notes": ["The spectrum is that of independent particles, without local fields or spin–orbit coupling. The free electrons' damping isn't calculated, but taken as 0.1 eV. The transitions between bands are smeared by 0.1 eV, and their lifetimes, which would smooth peaks and dips, are left out.", "A reflectance is a flat surface's at normal incidence, and the colour is that of its mirror reflection in daylight. They and ε are means over polarisations. The film is free-standing and has that mean ε, and the sunlight is AM1.5G. The sphere is far smaller than the wavelength, and a value for a range is a mean over photon energy. The dip is the lowest clear local minimum from 390 to 750 nm, and its place is only rough.", "The lowest plasmon is taken as the first energy at which ε₁ rises through zero with an ε₂ under 2, or under 5 if that zero is sharp. The strongest peak of energy loss can lie far higher."], "caution": "Some of these results are doubtful; see the notes after them.", "values": {"unscreened_plasma_energy_of_free_electrons_eV": 2.56, "least_unscreened_plasma_energy_over_polarisations_eV": 0.06, "polarisation_of_plasmon_and_onset": "in the direction in which the crystal conducts best", "lowest_plasmon_eV": 2.05, "interband_onset_eV": 2.39, "width_of_clear_window_above_plasmon_eV": 0.34, "reflectance_percent": {"450 nm": 22, "550 nm": 6, "633 nm": 26, "650 nm": 29}, "permittivity_at_633_nm": {"ε1": 2.0, "ε2": 0.37}, "dip_in_reflectance": {"wavelength_nm": 570, "reflectance_percent": 6}, "interband_ε2": {"0.5 eV": 0.0, "0.75 eV": 0.0, "1 eV": 0.01, "1.25 eV": 0.25, "1.5 eV": 0.24, "2 eV": 0.26, "3 eV": 0.1, "5 eV": 1.7}, "colour_CIELAB": {"L*": 38, "a*": 34, "b*": -26, "C*": 43}, "sunlight_absorbed_by_an_opaque_piece_percent": 73, "daylight_through_a_10_nm_film_percent": 94, "width_of_hyperbolic_range_eV": 1.7, "absorption_of_a_small_sphere_in_water_um2_per_um3": {"400 to 700 nm": 9.5, "700 to 1350 nm": 17}, "mean_interband_ε2_from_800_to_2500_nm": 0.1}, "structure": {"cell": {"a": 9.064, "b": 5.347, "c": 6.452, "beta": 86.59}, "sites": [["Au", "4i", 0.2606, 0, 0.4704], ["Sb", "2a", 0, 0, 0], ["F", "4i", 0.0928, 0, 0.2677], ["F", "4i", 0.4046, 0, 0.675], ["F", "8j", 0.129, 0.2449, 0.8903]], "relaxed_in": "r²SCAN+rVV10", "starting_structure": "a calculated one from the Alexandria database"}, "ground_state": {"method": "r²SCAN+rVV10", "program": "dft", "energy_above_hull_meV_per_atom": 72, "magnetic_order": "none"}, "notes_on_the_results": {"notes": ["The free electrons' plasma energy is 2.56 eV (4.4 along b, 0.2 along a and 0.1 perpendicular to the ab plane). The plasmon is given for light polarised in the direction in which the crystal conducts best. With the transitions between bands, the lowest plasmon lies at 2.05 eV, where that polarisation's ε₁ rises through zero and ε₂, with the free electrons' part, is 0.32.", "Up to 8 eV, the mean ε₂ of the transitions between bands has local peaks of 2.4 at 2.6 eV and 1.9 at 5.4 eV. For light polarised in the direction in which the crystal conducts best, the ε₂ of the transitions between bands first reaches 1 at 2.39 eV. It stays under 1 from the plasmon up to 2.39 eV, which is a clear window of 0.34 eV.", "At 633 nm, by axis, ε is −0.73 + 0.38i along b, 3.0 + 0.32i at 42° from a and 3.6 + 0.42i at 38° from c. Depending on the polarisation, the reflectance runs from 8 to 62%, a contrast of 54 points.", "Between 0.5 and 5 eV, a small sphere of it in water absorbs with its most prominent peak at 1.62 eV, where its cross-section for each volume is 77 μm² per μm³ and ε is −3.5 + 0.76i for the polarisation that absorbs most. The sphere's plasmon needs ε₁ near −3.5 and a small ε₂.", "From 0.3 eV, the lowest energy that is looked at, to 2.00 eV the crystal is hyperbolic: ε₁ is negative for one polarisation and positive for another, and in both larger in size than ε₂. The loss matters least at 1.00 eV, where ε is −15 + 2.0i along b and 3.7 + 0.01i at 35° from a. Its upper end is set by the negative ε₁, and just beyond it ε is −0.33 + 0.34i along b. The next widest such range is from 2.82 to 3.04 eV.", "Local fields would change ε most for light polarised perpendicular to its layers. Its free electrons move almost only along one direction. Such a metal often opens a gap by a Peierls distortion, which needs a larger cell or less symmetry than the relaxation allows.", "The remaining notes are on the crystal's structure and ground state.", "The crystal's relaxation moved far from the starting structure.", "The ground state's Fermi level lies about 0.9 eV below a gap of about 1.0 eV, with 1 hole between them for every 11 atoms.", "In our runs, under 1% of the halogen-rich crystals that began from a measured structure were metals without moments. So the real crystal may distort, split its valences or take moments, and have a gap, though HSE06 seldom opened one in such a metal's own structure."]}, "run_times": {"this_property": ["r²SCAN+rVV10 single point with independent-particle optics (11 atoms, 384 k-points, 104 bands, k·p interpolation between the k-points): 32 s on 16 vCPUs (AMD EPYC)."]}}